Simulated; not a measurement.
{"fragment": "SiCl3", "formula": "SiCl3", "face": "Mo(321)", "about": "Part of a network of reactions for the thermal atomic layer deposition of Mo on itself. The slab was cut from the crystal at rev-vdW-DF2's lattice (a = 3.149 Å), and is 8.2 Å thick, with its lowest 45% of atoms held. It has narrow (110) terraces, between close-packed steps. In rev-vdW-DF2's tests of this slab with Cl, CO and an adatom, a finer k-mesh than the energies' moved an energy of adsorption by up to 0.02 eV (0.9%), a wider cell (where the site was the same) by 0.010 eV (0.5%), and more held layers by 0.007 eV (0.4%), where the percentages are of those energies' mean size.", "method": "Plane-wave PAW DFT. rev-vdW-DF2 made the structures and vibrations, from starts that learned potentials proposed, and r²SCAN+rVV10, optB88-vdW and RPBE are single points on those structures. optB88-vdW is close kin to rev-vdW-DF2, so their agreement shows little, and RPBE has no dispersion, so it binds large fragments too weakly. A star marks what is adsorbed. Each fragment is alone in its cell on a clean face, where a film that grows is crowded and rough. Energies are electronic, with no zero-point energy unless they say so. The slab is Mo66, with its lowest 30 atoms held, in a cell of 1.11 nm² by 25 Å, with a dipole correction. Its k-mesh is 2×2 shifted for structures and 3×3 for energies, which are extrapolated from a Gaussian smearing of 0.2 eV. Each energy had a search for lower electronic states. rev-vdW-DF2's also tested for a magnet, and the other methods have spin only where it found one. Free molecules and solids were relaxed in rev-vdW-DF2 too, in cells and meshes of their own, and each method has one cutoff for them and the slab. Atoms count as bonded within 1.22 times the sum of their covalent radii plus 0.1 Å, and hollows of different stacking aren't told apart. Wavenumbers are with the slab held still, so by the reduced mass the stretch of a bond to one of its atoms is too low, by up to about half where that atom is much the lighter.", "search": "The learned potential PET-MAD relaxed 112 starts, which were made by docking it at random sites. It then tried 64 changes to the lowest. Another learned potential relaxed 144 more starts. DFT relaxed 5 of the proposed structures.", "known_errors": ["Against 9 binding energies of H, O and small molecules on Ru, Rh and Ir, derived from measurements, the mean absolute error was 0.33 eV (29% of the mean size) in rev-vdW-DF2, 0.49 (43%) in r²SCAN+rVV10, 0.33 (29%) in optB88-vdW and 0.29 (25%) in RPBE. In rev-vdW-DF2, all of them were too strong. RPBE's error is mostly that of NH₃ and two alkanes, which it binds too weakly or not at all. In rev-vdW-DF2, 7 differences between them of over 0.2 eV (0.61 on average) were 25% off, and 100% had the right sign. So rev-vdW-DF2 missed our pass mark (0.2 eV and 25%, with differences under 50% off and 85% right in sign). Trends between faces are barely tested. No measured case had a halogen, a precursor or a large ligand, or was on Mo or a compound.", "A random 75 early fragments were searched again, about three times as hard and from another seed. In rev-vdW-DF2 that found a state over 0.1 eV lower (3% of a mean formation energy) in 6 of them, by at most 0.8 eV. The larger ones among them had had about 50 to 65 starts on PET-MAD, where later ones have 112."], "first_starts_that_became_something_else_on_PET-MAD": {"SiCl* + 2 Cl*": 50, "3 Cl* + Si*": 41, "SiCl2* + Cl*": 9}, "formation_energy_eV": {"reaction": "3 HCl(g) + SiH4(g) → SiCl3* + 3.5 H2(g)", "rev-vdW-DF2": -3.77, "r²SCAN+rVV10": -3.85, "optB88-vdW": -3.92, "RPBE": -2.35, "range": "1.57 eV, 45% of their mean size (0.15 eV without RPBE)", "signs": "agree"}, "in_rev-vdW-DF2": {"bonded": "Cl to 1 Mo (×2); Cl to 2 Mo", "bonds_to_the_slab_Å": {"Cl1–Mo(s)": [2.56], "Cl3–Mo(s)": [2.55, 2.62], "Cl4–Mo(s)": [2.68]}, "own_bonds_Å": {"Cl1–Si2": 2.27, "Si2–Cl3": 2.48, "Si2–Cl4": 2.19}, "bader_charge_e": -0.78, "bader_charges_e": {"Cl1": -0.69, "Si2": 1.29, "Cl3": -0.64, "Cl4": -0.73}, "work_function_eV": {"clean": 4.45, "with_it": 4.13}, "d_band_centre_of_the_bonded_atoms_when_clean_eV": -0.16, "largest_move_of_a_slab_atom_Å": 0.09, "wavenumbers_cm-1": "39 43 60 114 118 129 151 164 190 200 301 372", "poses_and_their_eV_above_it_on_the_structures_mesh": [["Cl to 1 Mo (×2); Cl to 2 Mo", 0.0], ["Cl to 2 Mo; Cl to 1 Mo (×2)", 0.11]], "structure_Å": "Cl1 0.00 0.00 2.56; Si2 -2.09 0.36 3.37; Cl3 -2.30 2.54 2.21; Cl4 -3.20 -0.82 1.89; Mo(s) 0.53 -0.33 0.08; Mo(s) -3.49 3.47 0.07; Mo(s) -1.47 1.60 -0.01; Mo(s) -2.50 -0.79 -0.70"}, "doubts": ["Some of these results are doubtful; see the notes after them."], "notes_on_the_results": {"doubts": ["In DFT 2 of its 5 starts didn't stay whole, and the lowest of those became SiCl* + 2 Cl*, so this minimum may be a high and short-lived one, whose energy is no guide to how strongly the face binds it."]}, "run_times": ["a search for a fragment's poses with the learned potential PET-MAD (70 atoms): 444 s on 16 vCPUs (AMD EPYC).", "relaxations with a learned potential, and not DFT (70 atoms): 28 s on one shared H100.", "rev-vdW-DF2 relaxation of a slab, 6 runs (66 to 70 atoms): 29 to 596 s each on 16 vCPUs (AMD EPYC, Intel Xeon).", "rev-vdW-DF2 single point on a slab, with a search for lower electronic states, 3 runs (66 to 70 atoms): 16 to 784 s each on 16 vCPUs (AMD EPYC, Intel Xeon).", "r²SCAN+rVV10 single point on a slab, with a search for lower electronic states, 2 runs (66 to 70 atoms): 117 to 163 s each on 16 vCPUs (AMD EPYC).", "optB88-vdW single point on a slab, with a search for lower electronic states, 2 runs (66 to 70 atoms): 36 to 160 s each on 16 vCPUs (AMD EPYC, Intel Xeon).", "RPBE single point on a slab, with a search for lower electronic states, 2 runs (66 to 70 atoms): 34 to 94 s each on 16 vCPUs (AMD EPYC, Intel Xeon).", "rev-vdW-DF2 force constants of an adsorbate by finite differences in the DFT code (70 atoms): 243 s on 16 vCPUs (AMD EPYC)."]}